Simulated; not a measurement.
{"formula": "GaAl3N4", "space_group": "Pmn2_1", "property": "pair of antisites", "of": {"defect": "Al and Ga on each other's sites", "charge": 0}, "method": {"name": "r²SCAN supercell, relaxed in a fixed cell", "program": "dft", "known_error": "It wasn't checked against measurement; in seven tests a larger cell changed it by up to 0.34 eV, and may change it by more where the two atoms aren't neighbours or leave their sites."}, "notes": ["Two nearby atoms of unlike elements, from among Al and Ga, were exchanged in a supercell of 128 atoms that repeats every 11.9 Å, and all atoms were relaxed in the fixed cell.", "Only the neutral defect was calculated, though in a crystal with a gap a charged one may cost less.", "An element's sites are numbered in the order in which the structure lists them.", "The remaining notes are on the crystal's structure and ground state.", "The gap in r²SCAN is typically 20 to 30% too narrow, by our tests."], "structure": {"cell": {"a": 6.248, "b": 5.41, "c": 5.039}, "sites": [["Ga", "2a", 0, 0.1661, 0], ["Al", "2a", 0, 0.8314, 0.4996], ["Al", "4b", 0.2499, 0.3339, 0.4995], ["N", "2a", 0, 0.1651, 0.3899], ["N", "2a", 0, 0.8248, 0.876], ["N", "4b", 0.2444, 0.6631, 0.3758]], "relaxed_in": "r²SCAN", "starting_structure": "a calculated one from the Alexandria database"}, "values": {"energy_to_exchange_two_nearby_atoms_eV": 0.02}, "ground_state": {"method": "r²SCAN", "program": "dft", "energy_above_hull_meV_per_atom": 2, "magnetic_order": "none"}, "notes_on_the_results": {"notes": ["The cheapest pair is Al2–Ga (3.12 Å), whose exchange takes 0.02 eV.", "The mean distance to the atoms that were nearest to each site goes from 1.89 to 1.94 Å with Ga on Al2's site (4 N) and from 1.95 to 1.90 Å with Al on Ga's site (4 N).", "The crystal's gap in r²SCAN is 4.18 eV, and the swap leaves no level deep in it, and no free electrons or holes.", "A learned potential (PET-OMat) gave DFT its first guesses, and found no other low minimum by pushing the atoms around this pair, leaving aside any in which it goes back. Also relaxed: Al2–Ga (3.10 Å), at the same energy; Al1–Ga (3.12 Å), 0.01 eV higher; Al1–Ga (3.10 Å), 0.01 eV higher."]}, "run_times": {"this_property": ["The learned potential PET-OMat, relaxations of a supercell with an antisite pair (128 atoms, 4 defect positions): 44 s on 16 vCPUs (AMD EPYC).", "r²SCAN relaxation in a fixed cell, 5 runs (128 atoms, 4 k-points, 4 steps): 27 to 31 s each on 16 vCPUs (AMD EPYC), summing to 2.4 min.", "r²SCAN single point, 12 runs (128 atoms): from 35 s (4 k-points, spin-polarised) to 65 s (16 k-points) on 16 vCPUs (AMD EPYC), summing to 9.4 min.", "r²SCAN single point, 2 runs (16 atoms): 9 s (32 k-points) and 12 s (128 k-points) on 4 vCPUs (AMD EPYC).", "Together these used 3.4 vCPU-hours.", "Its runs, timed or not, include those on the perfect crystal."]}}